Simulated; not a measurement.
{"formula": "Y2IrSi3", "space_group": "Fmmm", "property": "Bader charges", "method": {"name": "r²SCAN, with Bader's analysis of the density", "program": "our DFT code", "known_error": "In our tests on over 100 crystals, our DFT code's and VASP's mean charges of an element differed by 0.01 e in the median, and by about 0.3 e at most, in perchlorates, where our DFT code's match a calculation with all the electrons."}, "notes": ["Sites are numbered by element in the order of the structure's list, and are given only where an element's atoms differ by 0.05 e or more.", "A Bader charge is not an oxidation state: in a salt it's usually smaller, and in an alloy it also counts how the atoms share the space.", "Our own script averages the atoms' charges, and gives any maximum of the density on a bond between two like atoms of a non-metal or metalloid to those atoms.", "Electrons between the atoms, as in an electride, count as an atom's unless the density has a maximum there.", "The values leave out spin–orbit coupling."], "structure": {"cell": {"a": 8.156, "b": 8.124, "c": 14.045}, "sites": [["Y", "8f", 0.25, 0.25, 0.25], ["Y", "8g", 0.2477, 0, 0], ["Ir", "8i", 0, 0, 0.166], ["Si", "8i", 0, 0, 0.3323], ["Si", "16m", 0, 0.2503, 0.4161]], "relaxed_in": "r²SCAN", "starting_structure": "a calculated one from the Alexandria database"}, "values": {"mean_charges_e": {"Y": 1.77, "Ir": -2.27, "Si": -0.43}, "charges_of_unlike_sites_e": {"Y1": 1.81, "Y2": 1.74, "Si1": -0.39, "Si2": -0.44}, "mean_basin_volumes_Å3": {"Y": 15.1, "Ir": 28.0, "Si": 19.4}}, "ground_state": {"method": "r²SCAN", "program": "our DFT code", "energy_above_hull_meV_per_atom": 0, "magnetic_order": "none"}, "run_times": {"this_property": ["Our DFT code, r²SCAN single point with Bader charges (12 atoms, 400 k-points): 11 s on 16 vCPUs (AMD EPYC)."]}}